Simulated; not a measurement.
{"formula": "Cd4Te3S", "space_group": "Pmm2", "property": "point defect", "of": {"defect": "F on Te's site", "site": ["Te", "1c", 0.5, 0, 0.2673]}, "method": {"name": "r²SCAN+rVV10 supercell at one k-point, searched from several starting structures in PBEsol, corrected for its size, and set against HSE06's band edges", "program": "VASP 6.6.1, with our DFT code for the band edges and the permittivity, and pydefect 0.10.1 for the correction", "known_error": "Twenty donors' levels were 0.15 eV from measured ones on average, but the seven deeper than 0.1 eV were 0.4 off and the worst 1.4; formation energies were 0.5 eV off for Schottky and Frenkel pairs, nearly all in halides, and a like calculation of neutral oxygen vacancies was 0.8 eV off."}, "notes": ["Charges from +1 to −1 were calculated, in a supercell of 48 atoms whose images lie 11.0 Å apart. There, at one mean-value k-point, away from Γ, VASP relaxed twelve defect structures with PBEsol, and then, with r²SCAN+rVV10, the best at each charge that the defect held. A relaxation stops, often at its first step in the second functional, once it is predicted to gain under 4 meV more in the first or 8 meV in the second, and that gain is counted. One that runs out of steps may have up to 50 meV left. The size correction (after Kumagai and Oba) uses a static permittivity of 10.3 to 10.6 by axis. Of two sites it is on the one that is lowest at a charge of +1, by 0.40 eV in PBEsol. Its other charges were started only there, and on another site its levels may differ.", "F₂ is taken as no richer than at 1000 K and 1 bar, and all else is at 0 K.", "Only the nearest neighbours are listed, so longer bonds may be left out.", "The remaining notes are on the crystal's structure and ground state.", "Without spin–orbit coupling, a narrow gap in r²SCAN+rVV10 of a compound of Sb, Te, Hg or Tl can be too wide as well as too narrow.", "With spin–orbit coupling a gap in r²SCAN+rVV10 is usually too narrow, so it needn't be nearer the real one than the gap without."], "caution": "The crystal's structure or ground state is in some doubt; see the notes after the results.", "values": {"host_band_gap_eV": 1.35, "stable_charges": [1, -1], "transition_levels": [{"charges": "+1/-1", "above_valence_band_eV": 1.1, "below_conduction_band_eV": 0.25}], "formation_energy_with_fermi_level_at_valence_band_top_eV": {"+1": 0.47, "-1": 2.68}, "formation_energy_with_fermi_level_in_mid_gap_eV": 1.15, "growth_for_these_energies": {"favours_the_defect": "most", "chemical_potentials_from_elements_at_0_K_eV": {"F": -3.79, "Te": -1.03}, "in_equilibrium_with": ["the phases into which the crystal would decompose, in its place", "elemental Cd", "solid CdTe from the Materials Project", "solid CdF₂ from the Materials Project"]}}, "structure": {"cell": {"a": 4.493, "b": 9.017, "c": 6.305}, "sites": [["Cd", "1a", 0, 0, 0], ["Cd", "1b", 0, 0.5, 0.0561], ["Cd", "2h", 0.5, 0.2697, 0.4989], ["Te", "1c", 0.5, 0, 0.2673], ["Te", "2g", 0, 0.2628, 0.7653], ["S", "1d", 0.5, 0.5, 0.2623]], "relaxed_in": "r²SCAN+rVV10", "starting_structure": "a calculated one, made by putting other elements into a structure from the Materials Project or the Crystallography Open Database and relaxing it with the learned potential PET-OMat"}, "ground_state": {"method": "r²SCAN+rVV10", "program": "our DFT code", "energy_above_hull_meV_per_atom": 21, "magnetic_order": "none"}, "notes_on_the_results": {"notes": ["Aligned by the mean electrostatic potential, HSE06's valence-band top lies 0.23 eV below r²SCAN+rVV10's, and its conduction-band bottom 0.20 eV above r²SCAN+rVV10's, whose gap is 0.92 eV with the supercell's settings. These values leave out spin–orbit coupling, which narrows the ground state's gap by 0.18 eV. Unless it is said below, a deep level stays put while those edges move, so its depth changes by that edge's shift.", "The level (+1/−1) takes more than one electron at once (negative U), and there the charge 0 lies 0.23 eV higher by a hydrogen-like estimate.", "At a charge of +1, it has 2 Cd at 2.21 Å, where Te had 4 Cd at 2.81 to 2.84 Å (of which 2 Cd are now 3.94 Å away), and lies 0.8 Å off the site. At a charge of −1, it has 3 Cd at 2.23 to 2.60 Å, where Te had 4 Cd at 2.81 to 2.84 Å (of which 1 Cd is now 3.48 Å away), and lies 1.3 Å off the site, and one Cd atom has moved 1.1 Å towards the defect's site.", "These energies put the crystal 21 meV per atom above its competing phases of other formulas, which is within the functional's error, so it is taken as level with them, which narrows the chemical potentials' range or fixes them.", "The remaining notes are on the crystal's structure and ground state.", "Another structure of this formula, one from Alexandria in space group Pmn2_1, lies 7 meV per atom below the crystal."]}, "run_times": {"this_property": ["Our DFT code, r²SCAN single point, 2 runs (8 atoms): 12 s (140 k-points) and 21 s (36 k-points) on 4 vCPUs (AMD EPYC).", "Our DFT code, r²SCAN single point with band energies, 4 runs (8 atoms): from 11 s (96 k-points, bands at 4 k-points) to 65 s (96 k-points, bands at 108 k-points) on 4 vCPUs, summing to 2.3 min.", "Our DFT code, HSE06 single point (8 atoms, 72 k-points): 81 s on 16 vCPUs (AMD EPYC).", "Our DFT code, r²SCAN DFPT Γ-point phonons, permittivity and Born charges with their ground state (8 atoms, 96 k-points, 350-point k-mesh for the density and further k-points of its own for the field's response): 9.9 min on 4 vCPUs (Intel Xeon Platinum 8488C).", "pydefect, finite-size charge corrections, 11 runs: 2 to 3 s each on 4 vCPUs (AMD EPYC), summing to 25 s.", "Its runs, timed or not, include those on the perfect crystal, and any on an element, but not those behind its hull of competing phases."]}}